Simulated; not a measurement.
{"formula": "Pd3Zn2In2", "space_group": "C2/m", "property": "orbital make-up of the electronic states", "method": {"name": "r²SCAN, with Löwdin's projections of the states", "program": "our DFT code", "known_error": "In our tests on 61 crystals, our DFT code and VASP agreed within 0.05 eV on a centre and 1 point on a share nine times in ten, but another choice of orbitals often changes a share by 10 to 60% of itself, and typically moves a centre by 0.1 eV, or by 0.3 for an early metal's d and 0.7 for a metal's p."}, "notes": ["Our DFT code projects the states on free atoms' orbitals, made orthogonal by Löwdin's method, and our own script averages over energy, so counts and shares are approximate.", "A shell's centre is the mean energy of the middle 80% of its filled states, over all its element's atoms, and its marks are the means around their 10% and 90% points. Its count includes its share of the bonds, so a formally empty shell has one too.", "In our tests against measurement (in arXiv:1505.05245 and arXiv:2007.11150), r²SCAN put the d states of Zn and Cd 1.6 to 3.2 eV too high.", "Energies are from the Fermi level, and states are counted down to −12 eV, or −17 for Zn 3d, In 5s and In 5p. A shell may have gaps between its marks, so its centre is a mean and needn't be a level. Weight in a distant band can pull a mark far out, and the centre too.", "Densities of states are of both spins, and are converged to about 5%, except beside narrow peaks and in dips. Those at the Fermi level are averaged over about 0.1 eV, so beside a steep edge they take in its tail.", "The rest of the states lies in shells that aren't named, such as most elements' outer s, or in no orbital, as between the atoms. Most metals' empty p shells aren't projected on, so their neighbours' counts and shares take in part of that weight.", "These states are calculated without spin–orbit coupling, which would split In 5p."], "caution": "The crystal's structure or ground state is in some doubt; see the notes after the results.", "structure": {"cell": {"a": 7.781, "b": 4.531, "c": 7.762, "beta": 122.31}, "sites": [["Pd", "2a", 0, 0, 0], ["Pd", "4i", 0.1809, 0, 0.7111], ["Zn", "4i", 0.212, 0, 0.3964], ["In", "4i", 0.4161, 0, 0.1577]], "relaxed_in": "r²SCAN", "starting_structure": "a calculated one from the Alexandria database"}, "values": {"filled_shells": {"Pd 4d": {"electrons_per_atom": 9.4, "centre_eV": -3.31, "lower_mark_eV": -5.0, "upper_mark_eV": -2.0}, "Zn 3d": {"electrons_per_atom": 10.0, "centre_eV": -7.56, "lower_mark_eV": -7.9, "upper_mark_eV": -7.0}, "In 5s": {"electrons_per_atom": 1.2, "centre_eV": -6.29, "lower_mark_eV": -8.9, "upper_mark_eV": -1.4}, "In 5p": {"electrons_per_atom": 2.4, "centre_eV": -3.72, "lower_mark_eV": -7.4, "upper_mark_eV": -0.6}}, "states_at_the_fermi_level_per_eV_per_atom": 0.32, "mean_states_per_eV_per_atom_in_ranges_from_the_fermi_level": {"−1.5 to 0 eV": 0.34, "−0.3 to 0 eV": 0.32, "0 to 0.3 eV": 0.3, "0 to 1.5 eV": 0.27}, "shares_at_the_fermi_level_percent": {"In 5p": 38, "Pd 4d": 28, "In 5s": 8, "Zn 3d": 1, "the rest": 25}, "states_at_the_fermi_level_per_eV_per_atom_of_its_element": {"Pd 4d": 0.21, "Zn 3d": 0.007, "In 5s": 0.093, "In 5p": 0.42}}, "ground_state": {"method": "r²SCAN", "program": "our DFT code", "energy_above_hull_meV_per_atom": 82, "magnetic_order": "none"}, "notes_on_the_results": {"notes": ["Within 1.5 eV of the Fermi level the density of states, per eV and atom and averaged over about 0.1 eV, is highest (0.41) at the lower end of that range. Within 1.5 eV of the Fermi level it is lowest (0.25) at the upper end of that range.", "The remaining notes are on the crystal's structure and ground state.", "The crystal's relaxation moved far from the starting structure."]}, "run_times": {"this_property": ["Our DFT code, r²SCAN single point with density of states (7 atoms, 10×10×10 k-mesh, 18×18×18 k-mesh for the density of states): 80 s on 16 vCPUs (Intel Xeon)."]}}